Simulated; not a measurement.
{"formula": "Ti2WCo", "space_group": "P4/mmm", "property": "optical response and colour of a metal", "method": {"name": "r²SCAN", "program": "dft", "known_error": "In our tests on 21 metals, its reflectance near 633 nm missed the measured one by 4 percentage points in the median, but by 19 to 28 in copper, TiN and AuAl₂, and in an earlier test by 38 in VN."}, "notes": ["The spectrum is that of independent particles, without local fields or spin–orbit coupling. The free electrons' damping isn't calculated, but taken as 0.1 eV. The transitions between bands are smeared by 0.1 eV, and their lifetimes, which would smooth peaks and dips, are left out.", "A reflectance is a flat surface's at normal incidence, and the colour is that of its mirror reflection in daylight. They and ε are means over polarisations. The film is free-standing and has that mean ε, and the sunlight is AM1.5G. The sphere is far smaller than the wavelength, and a value for a range is a mean over photon energy.", "These are the figures of the magnetic order that is given, and can change much with that order. The plasma energy and colour can be far off if the moments are false.", "The lowest plasmon is taken as the first energy at which ε₁ rises through zero with an ε₂ under 2, or under 5 if that zero is sharp. The strongest peak of energy loss can lie far higher. Over 8 eV ε₁ often grazes zero, so the plasmon can be many eV wide, and another zero could have counted. Its energy hasn't been tested against measurement.", "The remaining notes are on the crystal's structure and ground state.", "r²SCAN puts the magnetic metals Cr, Fe and Co too low in energy beside many of their compounds, so one that has been made can seem unstable, most of all where that element is among its competing phases.", "r²SCAN can give a metal moments that are too large, or that the real one lacks, and can choose the wrong order."], "caution": "The crystal's structure or ground state is in some doubt; see the notes after the results.", "values": {"unscreened_plasma_energy_of_free_electrons_eV": 4.98, "least_unscreened_plasma_energy_over_polarisations_eV": 3.72, "polarisation_of_plasmon_and_onset": "across c", "lowest_plasmon_eV": 14.65, "interband_onset_eV": null, "reflectance_percent": {"450 nm": 53, "550 nm": 54, "633 nm": 55, "650 nm": 55}, "permittivity_at_633_nm": {"ε1": 2.3, "ε2": 23}, "interband_ε2": {"0.5 eV": 66, "0.75 eV": 63, "1 eV": 39, "1.25 eV": 32, "1.5 eV": 26, "2 eV": 23, "3 eV": 20, "5 eV": 12}, "colour_CIELAB": {"L*": 79, "a*": 0, "b*": 1, "C*": 1}, "sunlight_absorbed_by_an_opaque_piece_percent": 39, "daylight_through_a_10_nm_film_percent": 19, "width_of_hyperbolic_range_eV": 0.0, "absorption_of_a_small_sphere_in_water_um2_per_um3": {"400 to 700 nm": 11, "700 to 1350 nm": 4.6}, "mean_interband_ε2_from_800_to_2500_nm": 45}, "structure": {"cell": {"a": 3.078, "c": 6.183}, "sites": [["Ti", "2g", 0, 0, 0.2601], ["W", "1c", 0.5, 0.5, 0], ["Co", "1d", 0.5, 0.5, 0.5]], "relaxed_in": "r²SCAN", "starting_structure": "a calculated one from the Alexandria database"}, "ground_state": {"method": "r²SCAN", "program": "dft", "energy_above_hull_meV_per_atom": 79, "magnetic_order": "antiferromagnetic", "kind_of_order_is_decided_in_this_method": false}, "notes_on_the_results": {"notes": ["The free electrons' plasma energy is 4.98 eV (5.5 across c and 3.7 along c). The plasmon is given for light polarised across c, where the crystal conducts best. That polarisation's ε₁ first rises through zero at 1.90 eV, but with an ε₂ of 23 that is too damped to count as a plasmon. The lowest zero that is sharp, or has little loss, is the plasmon at 14.65 eV.", "Up to 8 eV, the mean ε₂ of the transitions between bands has a local peak of 73 at 0.6 eV. For light polarised across c, the ε₂ of the transitions between bands is already over 1 at 0.3 eV, the lowest energy that is looked at, so no onset is given. A clear window, in which it stays under 1 just above the plasmon, is looked for only where the plasmon lies under 5 eV.", "At 633 nm, depending on the polarisation, it reflects 56% across c and 54% along c, a contrast of 2 points.", "The absorption of a small sphere of it in water has no strong, clear peak between 0.5 and 5 eV, but rises to 41 μm² per μm³ by 5 eV. The sphere's plasmon needs ε₁ near −3.5 and a small ε₂.", "From 1.27 eV to 1.90 eV, ε₁ is negative for one polarisation and positive for another, and that is the widest of several such stretches. But to count as hyperbolic it has to be larger in size than ε₂ in both, and no such range is 0.05 eV wide. Within that stretch it comes nearest at 1.46 eV, where ε is −7.3 + 29i across c and 6.3 + 25i along c.", "The remaining notes are on the crystal's structure and ground state.", "The magnetic order is undecided, since the lowest states are too close to rank with confidence."]}, "run_times": {"this_property": ["r²SCAN single point with independent-particle optics (8 atoms, 1,800 k-points, 900-point k-mesh for the optics, 134 bands, k·p interpolation between the k-points, spin-polarised): 80 s on 16 vCPUs (AMD EPYC)."]}}